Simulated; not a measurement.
{"formula": "K3LiPb2Sn2", "space_group": "Cmcm", "property": "Mössbauer parameters", "of": {"nucleus": "119Sn"}, "method": {"name": "r²SCAN", "program": "dft", "known_error": "In our tests its isomer shifts missed 27 measured ones by 0.12 mm/s on average, and its splittings were typically a quarter off, and too large for tin(II)."}, "notes": ["The parameters are for atoms at rest. Velocities are for the γ ray of 23.87 keV. The splitting has the sign of eQVzz, for the excited level's tabulated quadrupole moment Q of −132 mb (Stone, IAEA, INDC(NDS)-0833, 2021).", "The isomer shift is against CaSnO₃ or SnO₂, from the density at the nucleus by a straight line that is fitted to the measured shifts of 27 sites. How well it ranks similar crystals hasn't been tested.", "Spin–orbit coupling is left out, which can move the gradients at and beside Pb and Sn. In our tests it moved some heavy elements' by next to nothing, and Bi's in Bi₂Se₃ by over half."], "caution": "The crystal's structure or ground state is in some doubt; see the notes after the results.", "values": {"sites": {"Sn": {"isomer_shift_mm_per_s": 2.35, "quadrupole_splitting_mm_per_s": -0.56, "Vzz_1e21_V_per_m2": 6.36, "asymmetry": 0.61, "Vzz_axis": "at 50° to its shortest bond (to Sn)"}}}, "structure": {"cell": {"a": 7.049, "b": 15.855, "c": 10.248}, "sites": [["K", "4c", 0, 0.2234, 0.25], ["K", "8f", 0, 0.3919, 0.5433], ["Li", "4a", 0, 0, 0], ["Pb", "8f", 0, 0.1736, 0.6015], ["Sn", "8g", 0.2139, 0.9625, 0.25]], "relaxed_in": "r²SCAN", "starting_structure": "a calculated one, made by putting other elements into a structure from the Materials Project or the Crystallography Open Database and relaxing it with the learned potential PET-OMat"}, "ground_state": {"method": "r²SCAN", "program": "dft", "energy_above_hull_meV_per_atom": 10, "magnetic_order": "none"}, "notes_on_the_results": {"notes": ["By Löwdin's projections, Sn's valence shell holds 1.64 s and 3.01 p electrons, of which the p orbital along the axis of Vzz holds 0.90 electrons, and the two across it 1.06 each on average. These counts move charge from anions to cations, so they compare only between sites with like neighbours, and to about 0.03 electron. In our tests an imbalance of under 0.2 electron followed the gradient poorly. In a few test crystals an s electron was worth about +3.6 mm/s of shift, and a p electron −0.4.", "The remaining notes are on the crystal's structure and ground state.", "Spin–orbit coupling narrows the gap in r²SCAN little, if at all. In our tests on such compounds of Pb, Bi or Po, that gap was typically 20 to 30% narrower than HSE06's, which may itself be too wide."]}, "run_times": {"this_property": ["r²SCAN single point with electric field gradients (16 atoms, 72 k-points): 35 s on 4 vCPUs (Intel Xeon).", "r²SCAN single point (16 atoms, 72 k-points): 48 s on 4 vCPUs (Intel Xeon).", "Together these used 5.5 vCPU-minutes."]}}